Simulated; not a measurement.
{"formula": "RhF5", "space_group": "C2/c", "property": "Bader charges", "method": {"name": "r²SCAN+rVV10, with Bader's analysis of the density", "program": "our DFT code", "known_error": "In our tests on over 100 crystals, our DFT code's and VASP's mean charges of an element differed by 0.01 e in the median, and by about 0.3 e at most, in perchlorates, where our DFT code's match a calculation with all the electrons."}, "notes": ["Sites are numbered by element in the order of the structure's list, and are given only where an element's atoms differ by 0.05 e or more.", "A Bader charge is not an oxidation state: in a salt it's usually smaller, and in an alloy it also counts how the atoms share the space.", "Our own script averages the atoms' charges, and gives any maximum of the density on a bond between two like atoms of a non-metal or metalloid to those atoms.", "The remaining notes are on the crystal's structure and ground state.", "Without a U, the gap in r²SCAN+rVV10 of a compound with moments on an open d shell can be several times too narrow.", "r²SCAN+rVV10 can choose the wrong magnetic order, or give one to a crystal that really has none."], "caution": "The crystal's structure or ground state is in some doubt; see the notes after the results.", "values": {"mean_charges_e": {"Rh": 2.25, "F": -0.45}, "charges_of_unlike_sites_e": {"F1": -0.49, "F2": -0.46, "F3": -0.42}, "mean_basin_volumes_Å3": {"Rh": 9.6, "F": 12.9}}, "structure": {"cell": {"a": 9.41, "b": 4.805, "c": 7.092, "beta": 112.27}, "sites": [["Rh", "4a", 0, 0, 0], ["F", "4e", 0, 0.1729, 0.25], ["F", "8f", 0.0952, 0.3147, 0.9537], ["F", "8f", 0.1911, 0.1445, 0.6386]], "relaxed_in": "r²SCAN+rVV10", "starting_structure": "a calculated one from the Alexandria database"}, "ground_state": {"method": "r²SCAN+rVV10", "program": "our DFT code", "energy_above_hull_meV_per_atom": 39, "magnetic_order": "antiferromagnetic"}, "notes_on_the_results": {"notes": ["The remaining notes are on the crystal's structure and ground state.", "The crystal lies 39 meV per atom above another structure of this formula, a measured one (COD 4343680) in space group P2_1/c.", "The ground state leaves out spin–orbit coupling, which is strong on Rh, and can change or remove the moments, and with them the order and any gap."]}, "run_times": {"this_property": ["Our DFT code, r²SCAN+rVV10 single point with Bader charges (24 atoms, 300 k-points, spin-polarised): 51 s on 16 vCPUs (AMD EPYC)."]}}